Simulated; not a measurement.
{"formula": "BaPtSeO6", "space_group": "P312", "property": "band gap under pressure", "method": {"name": "r²SCAN, from cells of slightly less and more volume with the shape and atoms relaxed, at 0 K", "program": "dft", "known_error": "In our tests of r²SCAN on nine mostly stiff crystals without moments, the gap's dE/d ln V was on average 1.0 eV from the measured one and its dE/dP 7 meV per GPa, though a soft crystal's error per GPa can be many times that."}, "notes": ["The slopes leave out spin–orbit coupling, which can change them.", "The remaining notes are on the crystal's structure and ground state.", "In our tests on compounds of Rh, Ir, Pd, Pt or Au with oxygen or a halogen, the gap in r²SCAN was typically 30 to 50% narrower than HSE06's, which may itself be too wide.", "With spin–orbit coupling a gap in r²SCAN is usually too narrow, so it needn't be nearer the real one than the gap without."], "values": {"gap_slope_with_pressure_meV_per_GPa": 32.1, "gap_slope_with_log_volume_eV": -3.42, "least_direct_gap_slope_with_log_volume_eV": -3.7, "hydrostatic_bulk_modulus_GPa": 106}, "structure": {"cell": {"a": 5.087, "c": 5.807}, "sites": [["Ba", "1a", 0, 0, 0], ["Pt", "1d", "1/3", "2/3", 0.5], ["Se", "1f", "2/3", "1/3", 0.5], ["O", "6l", 0.3854, 0.027, 0.679]], "relaxed_in": "r²SCAN", "starting_structure": "a calculated one from the Alexandria database"}, "ground_state": {"method": "r²SCAN", "program": "dft", "energy_above_hull_meV_per_atom": 122, "band_gap_eV": 2.54, "band_gap_with_spin_orbit_eV": 2.33, "magnetic_order": "none"}, "notes_on_the_results": {"notes": ["With 2% less and more volume (steps of 0.02 in ln V), and the shape and atoms relaxed, the pressure changes by +2.23 and −2.02 GPa, which is a bulk modulus of 106 GPa. Each 1% of volume changes a by 0.22% and c by 0.57%.", "The r²SCAN gap changes by +69 meV when squeezed and by −68 meV when stretched, so dE/d ln V is −3.42 eV and dE/dP is 32.1 meV per GPa.", "The least direct gap changes by +74 meV when squeezed and by −73 meV when stretched, so its dE/d ln V is −3.70 eV and its dE/dP is 34.7 meV per GPa."]}, "run_times": {"this_property": ["r²SCAN relaxation in a fixed cell, 5 runs (9 atoms, 448 k-points): from 7 s (1 step) to 12 s (4 steps) on 16 vCPUs (AMD EPYC), summing to 47 s.", "r²SCAN single point with band energies, 3 runs (9 atoms, 81 k-points, bands at 41 k-points): 11 to 12 s each on 4 vCPUs (AMD EPYC), summing to 34 s.", "Together these used 15 vCPU-minutes."]}}